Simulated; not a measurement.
{"formula": "InGaO3", "space_group": "P6_3/mmc", "property": "point defect", "of": {"defect": "Mg on Ga's site"}, "method": {"name": "HSE06 supercell at one k-point, with the atoms relaxed from where r²SCAN left them after a search in PBEsol, and corrected for its size, with r²SCAN's changes of energy in a larger supercell of 190 atoms", "program": "VASP 6.6.1, with our DFT code for the band gap and the permittivities, and pydefect 0.10.1 for the correction", "known_error": "Only two deep acceptors' levels were checked, which were 0.06 and 0.13 eV deeper than measured; it binds localised holes less deeply than our study in r²SCAN, by up to 2 eV in the widest gaps; those tests had no larger supercell and no relaxation in the hybrid."}, "notes": ["Charges from +1 to −1 were calculated, in a supercell of 90 atoms whose images lie 10.0 Å apart. There, at one mean-value k-point, away from Γ, VASP relaxed eleven defect structures with PBEsol, and then, with r²SCAN, the best at each charge that the defect held. A relaxation stops, often at its first step in the second functional, once it is predicted to gain under 4 meV more in the first or 8 meV in the second, and that gain is counted. One that runs out of steps may have up to 50 meV left. The size correction (after Kumagai and Oba) uses a static permittivity of 9.6 to 16.1 by axis.", "This Mg has no valence electron left to give once the defect's charge is −1, so at +1 the further holes are on the host's atoms. Only the nearest neighbours are listed, so longer bonds may be left out.", "The remaining notes are on the crystal's structure and ground state.", "The gap of an oxide of Zn, Cd, In or tetravalent Sn in r²SCAN is often half the real one."], "caution": "Some of these results are doubtful; see the notes after them.", "structure": {"cell": {"a": 3.321, "c": 12.045}, "sites": [["In", "2a", 0, 0, 0], ["Ga", "2c", "1/3", "2/3", 0.25], ["O", "2b", 0, 0, 0.25], ["O", "4f", "1/3", "2/3", 0.0875]], "relaxed_in": "r²SCAN", "starting_structure": "a measured one from the Crystallography Open Database"}, "values": {"host_band_gap_eV": 3.28, "stable_charges": [1, 0, -1], "transition_levels": [{"charges": "+1/0", "above_valence_band_eV": 0.69, "below_conduction_band_eV": 2.59}, {"charges": "0/-1", "above_valence_band_eV": 0.88, "below_conduction_band_eV": 2.4}], "capture_of_a_carrier": {"charge_before": 0, "captures": "electron", "zero_phonon_line_eV": 2.4, "relaxation_energy_eV": 1.13, "mean_phonon_energy_meV": 57, "huang_rhys_factor": 19.6, "classical_barrier_to_nonradiative_capture_eV": 0.36, "emission_peak_if_radiative_eV": 1.27, "emission_width_at_300_K_eV": 0.67}}, "ground_state": {"method": "r²SCAN", "program": "our DFT code", "energy_above_hull_meV_per_atom": 0, "magnetic_order": "none"}, "notes_on_the_results": {"notes": ["VASP then relaxed the perfect cell and four of the defect's structures in HSE06, on the same lattice. The perfect cell's atoms hardly moved. The valence-band top is the perfect cell's highest level, moved by r²SCAN's step from its k-point to the true top, and the gap of 3.3 eV is HSE06's by our DFT code.", "With r²SCAN, VASP also relaxed the states that are stable or nearly so in a larger supercell, of 190 atoms whose images lie 13.8 Å apart, and corrected them likewise. That changed their energies by −0.04 eV at +1, −0.04 eV at 0 and −0.02 eV at −1. HSE06 wasn't run in that cell, and its energies at those charges are given the same changes.", "As the Fermi level rises through the gap, the defect's charge goes from +1 to 0, then −1. (+1/0) lies 0.69 eV above the valence-band top and 2.59 eV below the conduction-band bottom. (0/−1) lies 0.88 eV above the valence-band top and 2.40 eV below the conduction-band bottom.", "Counting from the valence-band top, the study from r²SCAN's energies, in the same gap, has (+1/0) unsettled at 0.15 eV; (0/−1) at 1.26 eV. That study's energy at a charge of 0 isn't plain r²SCAN's, whose self-interaction tends to spread a carrier. The trapped hole's energy is taken from its orbital, as calculated in the same structure without that carrier.", "At a charge of −1, it has 5 O at 2.01 Å, where Ga had 5 O at 1.92 to 1.96 Å. At a charge of 0, with one unpaired electron and 72% of the atoms' spin on one O, it has 5 O at 1.97 to 2.09 Å, where Ga had 5 O at 1.92 to 1.96 Å. At a charge of +1, it has 5 O at 1.89 to 2.06 Å, where Ga had 5 O at 1.92 to 1.96 Å, and lies 0.3 Å off the site, and one O atom has moved 1.1 Å off its site, and two O have formed a bond of 1.49 Å.", "The defect's own relaxation in HSE06 gained 0.05 eV at +1, 0.29 eV at 0 and 0.02 eV at −1. With self-interaction taken out, the study in r²SCAN traps a hole 1.26 eV from the valence-band top, at a charge of 0. Methods can differ by half an eV or more on such a carrier, even on one structure.", "At a charge of 0 the defect can capture an electron from the conduction-band bottom, which frees 2.40 eV. The atoms then move, by 2.5 amu^½ Å in mass-weighted distance, and give 1.13 eV to phonons, so the emission peaks at 1.27 eV. Of that relaxation, 0.29 eV is the correction for the cell's size, mostly for the ions' polarisation beyond it. The motion and its forces are only those within the cell. By the forces that set off that motion, the phonons' mean energy is 57 meV, and so the Huang–Rhys factor is 20. That makes the band 0.60 eV wide at half its height in the cold, and 0.67 eV at 300 K. The two states' parabolas cross 0.36 eV up, which is the classical barrier to capture without light. Any error in HSE06's gap passes into these energies. Stiff modes rule the phonons' mean energy, so the Huang–Rhys factor is a lower bound. In our one test, HSE06 put the emission of C in GaN 0.6 eV too low.", "The charge 0 is stable by only 0.10 eV, which is within this method's error, so it may not be stable at all. In the study in r²SCAN, the last hole at a charge of +1 is bound hardly more deeply, if at all, than one that traps itself in the perfect crystal, which gains 0.58 eV with its self-interaction avoided. So it may belong or pass to the host, and that charge may not be stable. HSE06 often makes so wide a gap too narrow, by a few tenths of an eV or, in the widest, by over 2 eV, so levels may lie further from one edge or both than is given, and one just inside the true gap may be missed."]}, "run_times": {"this_property": ["Our DFT code, r²SCAN single point (10 atoms, 98 k-points): 6 s on 4 vCPUs (Intel Xeon Platinum 8259CL).", "Our DFT code, HSE06 single point with band energies (10 atoms, 98 k-points, bands at 5 k-points): 22 s on 16 vCPUs (AMD EPYC).", "Our DFT code, r²SCAN single point with band energies (10 atoms, 243 k-points, bands at 4 k-points): 4 s on 4 vCPUs (AMD EPYC 9R05).", "Our DFT code, r²SCAN DFPT Γ-point phonons, permittivity and Born charges with their ground state (10 atoms, 192 k-points, further k-points of its own for the field's response): 4 s on one H100 GPU.", "pydefect, finite-size charge corrections, 21 runs: 2 to 3 s each on 4 vCPUs (AMD EPYC), summing to 49 s.", "Its runs, timed or not, include those on the perfect crystal, and the semilocal search for the defect's structures."]}}